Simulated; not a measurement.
{"formula": "Pd5AgP", "space_group": "P4/mmm", "property": "surface energy and work function", "of": {"face": "(1 0 0)", "termination": "half a plane of Pd2Ag, with Pd3P at 1.96 Å beneath it as cut"}, "method": {"name": "r²SCAN on a slab", "program": "dft", "known_error": "In our r²SCAN tests, work functions were 0.2 eV too low on average and up to 0.7 (37 faces of 16 crystals), and five elements' mean surface energies within 21% of measurement; compounds' are untested."}, "notes": ["The surface stress is rough: in our test on one face of a metal, it went from 0.8 to 1.9 N/m with the mesh and the thickness.", "The cut leaves half of one plane on each side, and a face that ends in a whole plane can have very different values.", "The cut breaks 25.7 Pd–Pd (2.78 to 2.85 Å), 14.7 Pd–Ag (2.78 to 2.85 Å) and 7.4 Pd–P (2.41 Å) bonds per nm², for the two new faces together.", "The slab is bare and stoichiometric. A learned potential (PET-OMat) chose its cut and starting positions, from which r²SCAN relaxed it. A reconstruction may have been missed, and no other thickness was tried."], "values": {"surface_energy_J_per_m2": 1.49, "work_function_eV": 4.5, "tensile_surface_stress_averaged_over_directions_N_per_m": 1.8, "outer_atoms_move_out_from_slab_middle_A": {"Pd": -0.18, "Ag": -0.08}}, "structure": {"cell": {"a": 3.931, "c": 6.917}, "sites": [["Pd", "1a", 0, 0, 0], ["Pd", "4i", 0, 0.5, 0.2992], ["Ag", "1c", 0.5, 0.5, 0], ["P", "1b", 0, 0, 0.5]], "relaxed_in": "r²SCAN", "starting_structure": "a calculated one from the Materials Project", "slab": {"atoms": 56, "thickness_A": 15.7, "surface_cell": {"a": 3.93, "b": 13.83, "gamma": 90.0}}}, "ground_state": {"method": "r²SCAN", "program": "dft", "energy_above_hull_meV_per_atom": 6, "magnetic_order": "none"}, "notes_on_the_results": {"notes": ["Another cut of this face gives 1.43 J/m², as the mean of its two sides."]}, "run_times": {"this_property": ["The learned potential PET-OMat, first guess at the structure, which DFT may not use (7 atoms): 7 s on 4 vCPUs (AMD EPYC).", "The learned potential PET-OMat, screening and relaxations of candidate slabs, 4 runs (at most 112 atoms): from 30 s (1 face) to 5.0 min (13 faces) on 16 vCPUs, summing to 6.7 min.", "r²SCAN relaxation in a fixed cell, 5 runs (cell with vacuum): from 69 s (28 atoms, 49 k-points, 4 steps) to 98 s (56 atoms, 30 k-points, 4 steps) on 16 vCPUs (AMD EPYC), summing to 6.6 min.", "r²SCAN single point, 8 runs: from 19 s (14 atoms, 10×10×10 k-mesh) to 1.8 min (56 atoms, 56 k-points, cell with vacuum) on 16 vCPUs (AMD EPYC), summing to 8.8 min.", "r²SCAN single point, 2 runs (7 atoms): 40 s (1,904 k-points) and 55 s (1,862 k-points) on 4 vCPUs (AMD EPYC).", "Together these used 6.0 vCPU-hours.", "These runs were for 5 cuts of its faces together."]}}